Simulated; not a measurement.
{"formula": "K2CmF6", "space_group": "Immm", "property": "refractive index and optical absorption", "method": {"name": "r²SCAN by independent particles, moved to HSE06's gap, without excitons, local fields, phonons or spin–orbit coupling", "program": "dft", "known_error": "We have no test on magnets, and in our tests on 54 other crystals with direct gaps over 1.2 eV, it missed the refractive index measured below the gap by 3% on average."}, "notes": ["The onsets share the error of HSE06's gap. We have no test on such magnets, and in our tests on four magnetic dioxides of actinides HSE06 missed the measured gap by 0.3 eV on average.", "Coordinates of k are in the reciprocal axes of the conventional cell.", "The remaining notes are on the crystal's structure and ground state.", "Nearly all the compounds of Cm from which the hull is built are copies of like elements' compounds, so a missing competing phase is likelier than usual.", "A partly filled 5f shell has several states in r²SCAN, and a calculation can end in one that is up to 0.1 eV per atom above the lowest, with another gap and another ranking of the magnetic orders.", "The ground state's moments on curium are the spins alone, without the orbital moments that spin–orbit coupling brings. The real moments on curium, and their order, may be quite different, or they may vanish.", "r²SCAN puts the filled 5f levels of curium too high and the empty ones too low, so the real gap may be much wider than r²SCAN's, as it was by 1.5 to 2 eV in our tests of three dioxides.", "r²SCAN can choose the wrong magnetic order, or give one to a crystal that really has none."], "caution": "Some of these results are doubtful; see the notes after them.", "structure": {"cell": {"a": 4.027, "b": 6.062, "c": 12.314}, "sites": [["K", "4i", 0, 0, 0.3328], ["Cm", "2a", 0, 0, 0], ["F", "4h", 0, 0.2963, 0.5], ["F", "8l", 0, 0.2177, 0.1413]], "relaxed_in": "r²SCAN", "starting_structure": "a calculated one, made by putting other elements into a structure from the Materials Project or the Crystallography Open Database, with its cell estimated from like compounds, by learned potentials and a fit to DFT's volumes"}, "values": {"refractive_index_at_long_wavelengths": 1.55, "electronic_permittivity": 2.41, "refractive_index_at_589_nm": 1.59, "refractive_index_at_589_nm_by_polarisation": {"along a": 1.57, "along b": 1.57, "along c": 1.63}, "birefringence_at_long_wavelengths": 0.064, "birefringence_at_589_nm": 0.063, "abbe_number": null, "onset_of_direct_absorption_at_1_per_μm_eV": 2.82, "onset_above_band_gap_eV": 0.45, "onset_of_direct_absorption_at_10_per_μm_eV": 3.98, "direct_absorption_at_589_nm_per_μm": 0, "efficiency_of_an_ideal_solar_cell_0.5_μm_thick_by_direct_absorption_percent": 6.4}, "ground_state": {"method": "r²SCAN", "program": "dft", "energy_above_hull_meV_per_atom": 0, "magnetic_order": "ferromagnetic", "kind_of_order_is_decided_in_this_method": false}, "notes_on_the_results": {"notes": ["Every transition is moved up by 1.77 eV, which makes the least direct gap 2.40 eV, as in HSE06. The band gap in HSE06 is 2.37 eV, and without phonons nothing is absorbed between the two.", "The transition across r²SCAN's least direct gap, at a point near k = (0, 0.45, 0), is forbidden or nearly so: its Kane energy 2|p|²/m is under 0.01 eV. No transition at that point up to 3.0 eV higher has a mean Kane energy of 1 eV.", "Direct absorption that is under 1 per μm, but can still matter in a thick piece, begins at the least direct gap of 2.40 eV.", "Some polarisation reaches 1 per μm at 2.40 eV, and each has done so by 2.84 eV. But they don't all reach it at once until 3.69 eV. By axis, it is first reached at 2.81 eV along a, 2.83 eV along b and 2.40 eV along c.", "Up to 9 eV, the mean ε₂, smoothed by 0.1 eV, has 6 peaks, of which the lowest in energy and the most prominent are 0.32 at 2.9 eV, 0.70 at 4.0 eV, 3.3 at 5.7 eV and 0.95 at 7.0 eV.", "The mean index rises by 0.0299 from 656 to 486 nm, for an Abbe number of 19.7, which doesn't count, since the crystal absorbs at or near those wavelengths.", "Sunlight (AM1.5G) offers 7.9 mA/cm² above the band gap of 2.37 eV, of which a film 500 nm thick on a mirror, with no reflection at its front, absorbs 3.4. With only the radiative loss of a perfect absorber with that gap, a film's efficiency would be 6.4%. That is as uncertain as the absorption near the edge.", "The shift exceeds the gap that it corrects, so the strength of the absorption near the edge is uncertain. Where that absorption is strong, the index is uncertain too, even at long wavelengths. In a magnet one shift for all transitions is crude, and those within an ion's own shell, which colour many such crystals, are missing. If p, d or f levels of Cm form a band edge, spin–orbit coupling mixes them, which can brighten a weak or forbidden transition, though not one that parity forbids, and can shrink the spread between polarisations. r²SCAN misplaces the f levels of Cm, so the transitions from or to them are unreliable.", "The remaining notes are on the crystal's structure and ground state.", "The magnetic order is undecided, since the lowest states are too close to rank with confidence.", "The gap depends on the order: in r²SCAN and on the same k-points, another state, with opposed spins and no net moment, has a gap that is 0.05 eV wider."]}, "run_times": {"this_property": ["HSE06 single point with band energies, 2 runs (9 atoms, 48 k-points, bands at 5 k-points, spin-polarised): 67 to 84 s each on 16 vCPUs (AMD EPYC).", "PBEsol+U single point, 2 runs (9 atoms, 16 k-points, spin-polarised): 4 to 7 s each on 4 vCPUs.", "PBEsol+U search for the lowest filling of the orbitals (9 atoms, 16 k-points, spin-polarised, light settings): 4 s on 4 vCPUs (AMD EPYC).", "r²SCAN single point with independent-particle optics, 2 runs (9 atoms, 324 k-points, spin-polarised): 57 s (1 k-point for the optics, 25 empty bands) and 6.3 min (43 empty bands, k·p interpolation between the k-points) on 4 vCPUs.", "Together these used 70 vCPU-minutes."]}}